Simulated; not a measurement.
{"formula": "Au5As", "space_group": "P4/mmm", "property": "orbital make-up of the electronic states", "method": {"name": "r²SCAN, with Löwdin's projections of the states", "program": "our DFT code", "known_error": "In our tests on 61 crystals, our DFT code and VASP agreed within 0.05 eV on a centre and 1 point on a share nine times in ten, but another choice of orbitals often changes a share by 10 to 60% of itself, and typically moves a centre by 0.1 eV, or by 0.3 for an early metal's d and 0.7 for a metal's p."}, "notes": ["Our DFT code projects the states on free atoms' orbitals, made orthogonal by Löwdin's method, and our own script averages over energy, so counts and shares are approximate.", "A shell's centre is the mean energy of the middle 80% of its filled states, over all its element's atoms, and its marks are the means around their 10% and 90% points. Its count includes its share of the bonds, so a formally empty shell has one too.", "Energies are from the Fermi level, and states are counted down to −12 eV, or −17 for As 4s and As 4p. A shell may have gaps between its marks, so its centre is a mean and needn't be a level. Weight in a distant band can pull a mark far out, and the centre too.", "Densities of states are of both spins, and are converged to about 5%, except beside narrow peaks and in dips. Those at the Fermi level are averaged over about 0.1 eV, so beside a steep edge they take in its tail.", "These states are calculated without spin–orbit coupling, which would split Au 5d."], "caution": "Some of these results are doubtful; see the notes after them.", "structure": {"cell": {"a": 2.868, "c": 13.038}, "sites": [["Au", "1a", 0, 0, 0], ["Au", "2g", 0, 0, 0.3274], ["Au", "2h", 0.5, 0.5, 0.1627], ["As", "1d", 0.5, 0.5, 0.5]], "relaxed_in": "r²SCAN", "starting_structure": "a calculated one from the Alexandria database"}, "values": {"filled_shells": {"Au 5d": {"electrons_per_atom": 9.7, "centre_eV": -4.26, "lower_mark_eV": -6.3, "upper_mark_eV": -2.3}, "As 4s": {"electrons_per_atom": 1.9, "centre_eV": -10.69, "lower_mark_eV": -13.6, "upper_mark_eV": -3.2}, "As 4p": {"electrons_per_atom": 3.3, "centre_eV": -3.98, "lower_mark_eV": -8.4, "upper_mark_eV": -0.7}}, "states_at_the_fermi_level_per_eV_per_atom": 0.29, "mean_states_per_eV_per_atom_in_ranges_from_the_fermi_level": {"−1.5 to 0 eV": 0.31, "−0.3 to 0 eV": 0.3, "0 to 0.3 eV": 0.27, "0 to 1.5 eV": 0.29}, "shares_at_the_fermi_level_percent": {"As 4p": 30, "Au 5d": 24, "As 4s": 2, "the rest": 44}, "states_at_the_fermi_level_per_eV_per_atom_of_its_element": {"Au 5d": 0.083, "As 4s": 0.035, "As 4p": 0.52}}, "ground_state": {"method": "r²SCAN", "program": "our DFT code", "energy_above_hull_meV_per_atom": 136, "magnetic_order": "none"}, "notes_on_the_results": {"notes": ["Within 1.5 eV of the Fermi level the density of states, per eV and atom and averaged over about 0.1 eV, is highest (0.37) at the lower end of that range. Within 1.5 eV of the Fermi level it is lowest (0.23) at +0.40 eV.", "The rest of the states lies in shells that aren't named, such as most elements' outer s, or in no orbital, as between the atoms. At the Fermi level it is so large that the named shells are a poor description. Most metals' empty p shells aren't projected on, so their neighbours' counts and shares take in part of that weight."]}, "run_times": {"this_property": ["Our DFT code, r²SCAN single point with density of states (6 atoms, 432 k-points, 2,645-point k-mesh for the density of states): 35 s on 4 vCPUs (Intel Xeon)."]}}